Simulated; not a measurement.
{"formula": "FeNi12Rh5", "space_group": "Cmmm", "property": "plasma frequency and Fermi velocity", "method": {"name": "r²SCAN", "program": "The DFT code and BoltzTraP2 26.3.1", "known_error": "In our tests on 28 metals, its plasma frequencies missed the measured ones by 13% in the median and were mostly too high, most of all in the magnets Fe and FeSn, at 1.7 and 2.6 times the measured."}, "notes": ["BoltzTraP2 interpolated the bands from 7825 irreducible k-points. The sums over the Fermi surface are at 300 K, without spin–orbit coupling. The plasma frequency is Drude's, unscreened. All electrons are taken to have one mean free path λ, which isn't calculated. Correlations that make electrons heavier are left out.", "These are the figures of the magnetic order that is given, and can change much with that order.", "The remaining notes are on the crystal's structure and ground state.", "r²SCAN puts the magnetic metals Cr, Fe and Co too low in energy beside many of their compounds, so one that has been made can seem unstable, most of all where that element is among its competing phases.", "r²SCAN can give a metal moments that are too large, or that the real one lacks, and can choose the wrong order."], "caution": "The crystal's structure or ground state is in some doubt; see the notes after the results.", "structure": {"cell": {"a": 10.673, "b": 10.867, "c": 3.632}, "sites": [["Fe", "2a", 0, 0, 0], ["Ni", "4g", 0.3303, 0, 0], ["Ni", "4h", 0.1729, 0, 0.5], ["Ni", "8p", 0.1711, 0.1647, 0], ["Ni", "8q", 0.1708, 0.3321, 0.5], ["Rh", "2c", 0.5, 0, 0.5], ["Rh", "4i", 0, 0.331, 0], ["Rh", "4j", 0, 0.1592, 0.5]], "relaxed_in": "r²SCAN", "starting_structure": "a calculated one from the Alexandria database"}, "values": {"plasma_frequency_eV": 4.79, "rms_fermi_velocity_1e5_m_per_s": 3.41, "resistivity_times_mean_free_path_1e-16_ohm_m2": 9.59, "lowest_plasma_frequency_eV": 4.51, "highest_plasma_frequency_eV": 5.03, "resistivity_times_mean_free_path_along_best_axis_1e-16_ohm_m2": 8.74, "resistivity_times_mean_free_path_along_worst_axis_1e-16_ohm_m2": 11.4, "spin_polarisation_of_current_percent": 41}, "ground_state": {"method": "r²SCAN", "program": "dft", "energy_above_hull_meV_per_atom": 24, "magnetic_order": "ferromagnetic"}, "notes_on_the_results": {"notes": ["The plasma frequency is 5.03 eV along b, 4.81 along a and 4.51 along c, with a root mean square of 4.79.", "The resistivity times λ is 8.74 × 10⁻¹⁶ Ω m² along b, 9.06 along c and 11.4 along a, with a harmonic mean of 9.59.", "The mean plasma frequency is 4.03 eV for the majority spin and 2.59 eV for the minority spin, which add in squares. In these sums the two spins have 0.15 and 0.73 states per eV and atom, with root-mean-square velocities of 6.99 and 2.02 × 10⁵ m/s. With one relaxation time, the current's spin polarisation is 41%, in favour of the majority spin.", "The remaining notes are on the crystal's structure and ground state.", "The ground state leaves out spin–orbit coupling, which is strong on Rh, and can change or remove the moments, and with them the order and any gap."]}, "run_times": {"this_property": ["r²SCAN single point with band energies, 68 runs (18 atoms, 960 k-points, spin-polarised): from 77 s to 3.9 min (both of those: bands at 217 k-points) on 16 vCPUs (Intel Xeon), summing to 2.6 h.", "BoltzTraP2, band interpolation and Boltzmann transport, 5 runs (18 atoms): from 35 s (32 bands, 65 irreducible k-points) to 2.1 min (33 bands, 2,826 irreducible k-points) on 4 vCPUs (AMD EPYC), summing to 5.1 min.", "BoltzTraP2, band interpolation and Boltzmann transport (18 atoms, 34 bands, 7,825 irreducible k-points): 4.8 min on 32 vCPUs (AMD EPYC).", "Together these used 44 vCPU-hours."]}}